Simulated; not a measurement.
{"reaction": "[TiO(C₃H₂O₄)(H₂O)₃] + C₃H₄O₄ ⇌ [Ti(C₃H₃O₄)₂(OH)₂(H₂O)] + H₂O", "what": "Exchange of hydroxide, oxide or water for C₃H₄O₄, to give Ti(IV) with 2 × malonate, at a net charge of 0", "ligand": {"name": "malonate", "as_a_neutral_molecule": "C₃H₄O₄", "SMILES_without_its_movable_protons,_and_with_its_donors_numbered": "[O-:1]C(=[O:2])CC([O-:3])=[O:4]"}, "about": "An equilibrium in water at 25 °C and infinite dilution, of the sort that decides what wet etches, cleans and polishes dissolve and keep in solution. A complex here has one central atom, and is given in its lowest form found, with whatever number of bound waters that has. Ions and ligands are crossed to fill series, so many of these species would really precipitate, polymerise or react further, or form too slowly to be seen, and none of that is considered.", "series": ["Exchange of hydroxide, oxide or water for C₃H₄O₄, to give M(IV) with 2 × malonate, at a net charge of 0", "Exchange of hydroxide, oxide or water for L, with a charge of 0, to give Ti(IV) with 2 × L, at a net charge of 0", "Exchange of hydroxide, oxide or water for C₃H₄O₄, to give Ti(IV) with n × malonate, at a net charge of 0", "Exchange of hydroxide, oxide or water for C₃H₄O₄, to give Ti(IV) with 2 × malonate, at a net charge of q"], "method": {"solvent": "There are two models of the water, both inside a continuum. The fuller one gives each solute 12 explicit outer waters, beyond any that are bound to its centre. The other has no outer waters. The continuum has no hydrogen bonds, and hydrates small or highly charged ions too weakly, so without outer waters a reaction that neutralises charge is often too favourable by many powers of ten.", "structures": "The learned potential OrbMol-v2, with a cheap continuum and corrections from DFT, searched the number of bound waters, the donors, the protons' places, the shape and the conformation. The lowest forms were then relaxed in B3LYP-D4 by PySCF, in C-PCM water with SMD's radii, with def2-SVP on H to F, def2-TZVP on heavier atoms (less the main groups' f functions), and diffuse functions on N, chalcogens and halogens. They were ranked by their free energy in ωB97M-V, the main method, less 8 kJ/mol for each bound water, which is our estimate of its gain from outer waters. The lowest was given outer waters, as were any close second and any likely form with one or two more bound waters, which may last only among outer ones. The lowest of those was then taken, by that method and the potential's vibrations, or by DFT's own where those were in doubt. It's used in every method. The model with no outer waters uses the form from which that cluster was begun, which needn't be its own lowest. Except under its clusters, a species is described below as it is with no outer waters.", "outer_waters": "The learned potential searched about 250 arrangements of the outer waters on that form, and B3LYP-D4 relaxed the whole of the likeliest cluster in which the solute keeps its protons and ligands. Its vibrations are from one-sided differences of DFT's forces, less the potential's estimate of their anharmonic error. A solute X has the chemical potential of X(H₂O)₁₂, less that of (H₂O)₁₂ at a twelfth of the liquid's concentration. One minimum so stands for the liquid's many arrangements. Bound waters may come off as it relaxes, which leaves more than 12 outer ones, and those further ones are subtracted at water's own chemical potential. The solute's conformation isn't searched again among the waters, so it may keep an inner hydrogen bond that they would really open. A free ligand, or an ion with only water's ligands, usually has the mean of two or three independent searches. Any CCSD(T) value with outer waters is ωB97M-V's, plus what CCSD(T) changes in the reaction without them, in which each proton is for this counted as H₃O⁺ less H₂O. There is none if a species has another form among the waters.", "free_energies": "All methods share the terms for nuclear motion: a rigid rotor with B3LYP-D4's unscaled harmonic vibrations, from differences of its forces, with Grimme's free-rotor entropy for modes under about 100 cm⁻¹. Small imaginary wavenumbers, which waters' nearly free turns often give, count as real. The terms include the spin's multiplicity and the symmetry number, which for a complex and its clusters is that of its donors on the nearest ideal polyhedron, halved if it's chiral and its ligand isn't. A linear complex has the whole molecule's, if that is larger. Other forms, conformers and orbital degeneracy aren't counted. Solutes are at 1 mol/L, and water is the pure liquid.", "stand_ins": "So it searched again, with a closed-shell element standing in for the centre, for the outer waters of [TiO(C₃H₂O₄)(H₂O)₃], and for the outer waters of [Ti(C₃H₃O₄)₂(OH)₂(H₂O)]. DFT relaxed both results with the real element, and the second was taken if it was clearly lower or a new form.", "open_forms": "Where one of the free ligand's lowest forms was closed by a hydrogen bond from an acidic OH, its open conformers were searched too, and the lowest was also given outer waters, unless it lay far higher.", "energies": "Final energies are single points by PySCF, in the def2-TZVPD basis with density fitting, in SMD's continuum of water at 25 °C, with SMD18's radii for Br and I and at least 2 Å for each metal. Elements past Kr have def2's scalar-relativistic core potentials, and there is no other relativity, no spin–orbit coupling and no counterpoise correction. The second continuum is C-PCM, with 1.2 times the van der Waals radii (1.32 Å for H, and at least 2.4 Å for metals) and no surface tensions. The values in a vacuum are on the same structures. There most ions with two or more negative charges don't bind their last electrons, which only the basis holds in.", "water": "With outer waters, a water molecule's chemical potential is the step from (H₂O)₁₂ to (H₂O)₁₃, by the means of about 16 searches of each. Without them, it's that of one molecule in the continuum, at 55.34 mol/L.", "properties": "Charges, spins and Wiberg's bond orders are of ωB97M-V's orbitals in SMD, in intrinsic atomic orbitals that are built on the free atoms' Hartree–Fock orbitals. The frontier levels are that calculation's too, where the lowest empty one is often a diffuse state, and the dipole is about the centre of mass.", "tests": "Of 464 species that were searched again with twice the starts, 13 came out over 14 kJ/mol lower with outer waters, which is 2.5 powers of ten in a constant, and 13 as much higher. The largest fall was 25 kJ/mol. Of 925 searches of outer waters on ions that had several, 1 ended over 25 kJ/mol above their middle one, or the lower of two. Such a stray is left out, but wouldn't be noticed in a complex with a ligand, which nearly always has only one. In 189 reactions with no outer waters, ωB97M-V/def2-QZVPPD was 2.9 kJ/mol from the main method on average (4.2% of their free energies' mean size). In 189 reactions with no outer waters, ωB97M-V by Psi4 was 0.9 kJ/mol from the main method on average (1.3% of their free energies' mean size).", "runs": "The runs below include those on rival forms, whose warnings needn't apply to the forms that are used."}, "results": [{"model": "with 12 outer waters", "equation": "[TiO(C₃H₂O₄)(H₂O)₃] + C₃H₄O₄ ⇌ [Ti(C₃H₃O₄)₂(OH)₂(H₂O)] + H₂O", "known_error": "We found too few measured constants of this sort to check it. As a rough guide, this is the check of our binding constants. Against 553 binding constants that were measured, or follow from measured constants, ωB97M-V's values with 12 outer waters were 2.5 powers of ten off on average (50% of their mean size), with a mean error of +1.8.", "scatter": "Independent searches of one solute's outer waters scatter by about 6 kJ/mol, which here is a standard deviation of about 1.5 in the value.", "log₁₀ K of exchange": {"ωB97M-V": 0.3, "PBE0-D3(BJ)": 0.2, "r²SCAN-D4": 1.5}, "agreement": "The 3 methods agree in sign, and span 1.3. They share the structures and the model of the water, whose errors aren't in that spread."}, {"model": "with no outer waters", "equation": "[TiO(C₃H₂O₄)(H₂O)₃] + C₃H₄O₄ ⇌ [Ti(C₃H₃O₄)₂(OH)₂(H₂O)] + H₂O", "known_error": "We found too few measured constants of this sort to check it. As a rough guide, this is the check of our binding constants. Against 553 binding constants that were measured, or follow from measured constants, ωB97M-V's values with no outer waters were 9.3 powers of ten off on average (185% of their mean size), with a mean error of +9.3.", "log₁₀ K of exchange": {"ωB97M-V": 0.5, "PBE0-D3(BJ)": 2.0, "r²SCAN-D4": 3.2, "LC-ωPBE-D3(BJ)": -0.1}, "agreement": "The 4 methods differ in sign, and span 3.3. They share the structures and the model of the water, whose errors aren't in that spread.", "in_another_continuum": {"ωB97M-V in C-PCM": 3.0}}], "free_energy's_parts_kJ_per_mol": {"ωB97M-V energy in a vacuum": -123.2, "ωB97M-V SMD solvation": 98.0, "B3LYP-D4 nuclear motion, with spin and symmetry": 22.5, "total with no outer waters": -2.7, "ωB97M-V change to the model with outer waters": 1.0, "total with 12 outer waters": -1.8}, "species": [{"species": "[TiO(C₃H₂O₄)(H₂O)₃]", "spin": "singlet", "coordination_number": 6, "shape": "distorted octahedral", "opposite_each_other": ["H₂O and O", "H₂O and carboxyl O of C₃H₂O₄", "H₂O and carboxyl O of C₃H₂O₄"], "bonds_to_the_centre": [{"donor": "carboxyl O of C₃H₂O₄", "B3LYP-D4_lengths_Å": [1.962, 1.963], "ωB97M-V_bond_orders": [0.56, 0.56]}, {"donor": "O", "B3LYP-D4_lengths_Å": [1.635], "ωB97M-V_bond_orders": [1.99]}, {"donor": "H₂O", "B3LYP-D4_lengths_Å": [2.127, 2.13, 2.538], "ωB97M-V_bond_orders": [0.33, 0.33, 0.12]}], "ωB97M-V_charges_e": {"Ti": 1.41, "C₃H₂O₄": -1.26, "H₂O, on average": 0.16, "O": -0.63}, "most_positive_proton": {"on": "O", "ωB97M-V_charge_e": 0.449, "B3LYP-D4_bond_length_Å": 0.972}, "ωB97M-V_levels_eV": {"highest filled": -10.166, "lowest empty": 0.431}, "ωB97M-V_dipole_D": 18.73, "ωB97M-V_SMD_solvation_energy_kJ_per_mol": -258.3, "B3LYP-D4_zero_point_energy_kJ_per_mol": 343.8, "symmetry_number": 1, "searched": {"relaxations by the learned potential": 660, "constitutions ranked by DFT": 93, "forms that DFT began to relax": 13}, "other_forms": [{"form": "[Ti(C₃H₂O₄)(OH)₂(H₂O)₂]", "spin": "singlet", "shape": "octahedral", "donors": {"carboxyl O of C₃H₂O₄": 2, "OH": 2, "H₂O": 2}, "free_energy_above_it_with_no_outer_waters_kJ_per_mol": {"ωB97M-V": -3.7, "PBE0-D3(BJ)": -7.2, "r²SCAN-D4": -12.9, "LC-ωPBE-D3(BJ)": 2.0}}, {"form": "[Ti(C₃H₃O₄)(OH)₃(H₂O)]", "spin": "singlet", "shape": "octahedral", "donors": {"carboxyl O of C₃H₃O₄": 2, "OH": 3, "H₂O": 1}, "the_ligands'_movable_protons_are_on": {"carboxyl O": 1}, "free_energy_above_it_with_no_outer_waters_kJ_per_mol": {"ωB97M-V": 8.1, "PBE0-D3(BJ)": 6.9, "r²SCAN-D4": -0.1, "LC-ωPBE-D3(BJ)": 15.2}}], "forms_compared_with_outer_waters": {"about": "Each is from its own search, and as DFT left it. Their free energies are by ωB97M-V and the learned potential's vibrations, and are unsure by about 10 kJ/mol. ", "forms": [{"form": "[TiO(C₃H₂O₄)(H₂O)₃]", "spin": "singlet", "shape": "octahedral", "donors": {"carboxyl O of C₃H₂O₄": 2, "H₂O": 3, "O": 1}, "free_energy_kJ_per_mol": 0}, {"form": "[Ti(C₃H₂O₄)(OH)₂(H₂O)₂]", "spin": "singlet", "shape": "octahedral", "donors": {"carboxyl O of C₃H₂O₄": 2, "OH": 2, "H₂O": 2}, "free_energy_kJ_per_mol": 1}]}, "its_clusters_with_outer_waters": [{"hydrogen_bonds_given_to_the_outer_waters": 6, "hydrogen_bonds_taken_from_them": 6, "ωB97M-V_charge_on_them_e": 0.22, "B3LYP-D4_bonds_to_the_centre_Å": {"carboxyl O of C₃H₂O₄": [1.98, 2.004], "O": [1.644], "H₂O": [2.064, 2.084, 2.58]}, "ωB97M-V_chemical_potential_less_that_with_no_outer_waters_kJ_per_mol": -29.0}]}, {"species": "C₃H₄O₄", "spin": "singlet", "the_ligands'_movable_protons_are_on": {"carboxyl O": 2}, "most_positive_proton": {"on": "O", "ωB97M-V_charge_e": 0.434, "B3LYP-D4_bond_length_Å": 0.977}, "ωB97M-V_most_negative_donor's_charge_e": -0.59, "ωB97M-V_levels_eV": {"highest filled": -10.992, "lowest empty": 0.852}, "ωB97M-V_dipole_D": 4.01, "ωB97M-V_SMD_solvation_energy_kJ_per_mol": -56.5, "B3LYP-D4_zero_point_energy_kJ_per_mol": 200.4, "symmetry_number": 1, "searched": {"relaxations by the learned potential": 352, "constitutions ranked by DFT": 2, "forms that DFT began to relax": 8}, "other_forms": [{"form": "C₃H₄O₄", "spin": "singlet", "the_ligands'_movable_protons_are_on": {"carboxyl O": 2}, "conformation": "closed by a hydrogen bond from an acidic OH to another of its oxygens", "free_energy_above_it_with_no_outer_waters_kJ_per_mol": {"ωB97M-V": -3.6, "PBE0-D3(BJ)": -7.9, "r²SCAN-D4": -8.0, "LC-ωPBE-D3(BJ)": -5.3}}], "forms_compared_with_outer_waters": {"about": "Each is from its own search, and as DFT left it. Their free energies are by ωB97M-V and the learned potential's vibrations, and are unsure by about 10 kJ/mol. ", "forms": [{"form": "C₃H₄O₄", "spin": "singlet", "the_ligands'_movable_protons_are_on": {"carboxyl O": 2}, "free_energy_kJ_per_mol": 0}, {"form": "C₃H₄O₄", "spin": "singlet", "the_ligands'_movable_protons_are_on": {"carboxyl O": 2}, "conformation": "closed by a hydrogen bond from an acidic OH to another of its oxygens", "free_energy_kJ_per_mol": 7}]}, "its_clusters_with_outer_waters": [{"hydrogen_bonds_given_to_the_outer_waters": 2, "hydrogen_bonds_taken_from_them": 4, "ωB97M-V_charge_on_them_e": 0.11, "ωB97M-V_chemical_potential_less_that_with_no_outer_waters_kJ_per_mol": 4.6}, {"hydrogen_bonds_given_to_the_outer_waters": 2, "hydrogen_bonds_taken_from_them": 5, "ωB97M-V_charge_on_them_e": 0.05, "ωB97M-V_chemical_potential_less_that_with_no_outer_waters_kJ_per_mol": -3.6}, {"hydrogen_bonds_given_to_the_outer_waters": 2, "hydrogen_bonds_taken_from_them": 3, "ωB97M-V_charge_on_them_e": 0.13, "ωB97M-V_chemical_potential_less_that_with_no_outer_waters_kJ_per_mol": 4.9}]}, {"species": "[Ti(C₃H₃O₄)₂(OH)₂(H₂O)]", "spin": "singlet", "coordination_number": 6, "shape": "distorted octahedral", "opposite_each_other": ["H₂O and OH", "OH and carboxyl O of C₃H₃O₄", "carboxyl O of C₃H₃O₄ and carboxyl O of C₃H₃O₄"], "bonds_to_the_centre": [{"donor": "carboxyl O of C₃H₃O₄", "B3LYP-D4_lengths_Å": [1.941, 2.005, 2.175], "ωB97M-V_bond_orders": [0.61, 0.49, 0.28]}, {"donor": "OH", "B3LYP-D4_lengths_Å": [1.794, 1.817], "ωB97M-V_bond_orders": [1.13, 1.04]}, {"donor": "H₂O", "B3LYP-D4_lengths_Å": [2.214], "ωB97M-V_bond_orders": [0.25]}], "ωB97M-V_charges_e": {"Ti": 1.49, "C₃H₃O₄, on average": -0.5, "OH, on average": -0.32, "H₂O": 0.16}, "the_ligands'_movable_protons_are_on": {"carboxyl O": 2}, "most_positive_proton": {"on": "O", "ωB97M-V_charge_e": 0.444, "B3LYP-D4_bond_length_Å": 0.979}, "ωB97M-V_levels_eV": {"highest filled": -10.658, "lowest empty": -0.007}, "ωB97M-V_dipole_D": 13.1, "ωB97M-V_SMD_solvation_energy_kJ_per_mol": -186.1, "B3LYP-D4_zero_point_energy_kJ_per_mol": 480.8, "symmetry_number": 0.5, "searched": {"relaxations by the learned potential": 308, "constitutions ranked by DFT": 32, "forms that DFT began to relax": 9}, "other_forms": [{"form": "[Ti(C₃H₂O₄)(C₃H₃O₄)(OH)(H₂O)₂]", "spin": "singlet", "shape": "octahedral", "donors": {"carboxyl O of C₃H₃O₄": 1, "carboxyl O of C₃H₂O₄": 2, "OH": 1, "H₂O": 2}, "the_ligands'_movable_protons_are_on": {"carboxyl O": 1}, "free_energy_above_it_with_no_outer_waters_kJ_per_mol": {"ωB97M-V": 1.2, "PBE0-D3(BJ)": 0.6, "r²SCAN-D4": 2.0, "LC-ωPBE-D3(BJ)": 2.7}}, {"form": "[Ti(C₃H₂O₄)(C₃H₃O₄)(OH)(H₂O)]", "spin": "singlet", "shape": "octahedral", "donors": {"carboxyl O of C₃H₃O₄": 2, "carboxyl O of C₃H₂O₄": 2, "OH": 1, "H₂O": 1}, "the_ligands'_movable_protons_are_on": {"carboxyl O": 1}, "free_energy_above_it_with_no_outer_waters_kJ_per_mol": {"ωB97M-V": -0.8, "PBE0-D3(BJ)": -1.0, "r²SCAN-D4": 0.8, "LC-ωPBE-D3(BJ)": -2.2}}], "B3LYP-D4_atoms_Å": "Ti 0.000 0.000 0.000; O 1.925 -0.861 -0.535; C 3.051 -0.361 -0.503; O 4.106 -1.033 -0.897; C 3.353 1.018 -0.004; C 2.256 2.050 -0.234; O 1.024 1.641 -0.156; O 2.552 3.222 -0.444; H 4.306 1.374 -0.411; H 3.476 0.926 1.092; O -0.373 -1.926 0.413; C -0.607 -2.948 -0.327; O -0.699 -2.900 -1.571; C -0.753 -4.260 0.418; C -1.229 -5.477 -0.358; O -1.492 -6.524 0.209; O -1.332 -5.372 -1.673; H -1.416 -4.116 1.284; H 0.236 -4.509 0.840; O -1.455 0.742 0.796; O 0.945 -0.197 1.993; O -0.588 -0.197 -1.683; H 0.657 -0.963 2.516; H -1.100 -4.429 -1.935; H 3.855 -1.936 -1.178; H 0.872 0.573 2.580; H -1.444 1.089 1.703; H -0.681 -1.128 -2.002", "forms_compared_with_outer_waters": {"about": "Each is from its own search, and as DFT left it. Their free energies are by ωB97M-V and the learned potential's vibrations, and are unsure by about 10 kJ/mol. ", "forms": [{"form": "[Ti(C₃H₃O₄)₂(OH)₂(H₂O)]", "spin": "singlet", "shape": "octahedral", "donors": {"carboxyl O of C₃H₃O₄": 3, "OH": 2, "H₂O": 1}, "the_ligands'_movable_protons_are_on": {"carboxyl O": 2}, "free_energy_kJ_per_mol": 0}, {"form": "[Ti(C₃H₂O₄)(C₃H₃O₄)(OH)(H₂O)₂]", "spin": "singlet", "shape": "octahedral", "donors": {"carboxyl O of C₃H₃O₄": 1, "carboxyl O of C₃H₂O₄": 2, "OH": 1, "H₂O": 2}, "the_ligands'_movable_protons_are_on": {"carboxyl O": 1}, "free_energy_kJ_per_mol": 2}]}, "its_clusters_with_outer_waters": [{"hydrogen_bonds_given_to_the_outer_waters": 5, "hydrogen_bonds_taken_from_them": 7, "ωB97M-V_charge_on_them_e": 0.17, "B3LYP-D4_bonds_to_the_centre_Å": {"carboxyl O of C₃H₃O₄": [1.969, 2.045, 2.114], "OH": [1.795, 1.8], "H₂O": [2.179]}, "ωB97M-V_chemical_potential_less_that_with_no_outer_waters_kJ_per_mol": -35.1}], "the_first_cluster's_B3LYP-D4_atoms_Å": "Ti 0.000 0.000 0.000; O 1.977 -0.525 -0.533; C 2.944 0.173 -0.888; O 4.104 -0.343 -1.120; C 2.818 1.653 -1.097; C 1.954 2.375 -0.076; O 0.949 1.757 0.440; O 2.234 3.548 0.212; H 2.320 1.783 -2.076; H 3.803 2.126 -1.161; O -0.435 -1.905 -0.245; C -0.223 -3.153 -0.105; O 0.247 -3.874 -1.011; C -0.624 -3.777 1.217; C 0.066 -5.068 1.605; O 0.105 -5.448 2.768; O 0.593 -5.798 0.642; H -1.703 -4.005 1.144; H -0.518 -3.055 2.030; O -1.500 0.555 0.826; O 0.845 -0.694 1.885; O -0.337 0.444 -1.706; H 0.151 -0.921 2.569; H 0.531 -5.274 -0.214; H 4.081 -1.403 -0.990; H 1.509 -0.109 2.346; H -1.617 0.924 1.753; H 0.224 0.131 -2.474; O 0.581 2.748 3.025; H 0.780 3.710 2.962; H 0.591 2.453 2.088; O 4.511 4.906 -0.628; H 3.724 4.392 -0.339; H 5.162 4.772 0.077; O 2.043 -2.957 -2.826; H 2.136 -3.615 -3.532; H 1.308 -3.286 -2.251; O -0.443 -3.685 4.868; H 0.375 -3.656 5.388; H -0.253 -4.310 4.131; O -1.063 -1.288 3.680; H -0.846 -2.126 4.159; H -1.850 -1.492 3.123; O -1.772 1.410 3.341; H -1.498 0.562 3.744; H -0.972 1.985 3.389; O -3.125 -1.555 1.819; H -2.656 -0.869 1.297; H -3.953 -1.132 2.091; O 1.289 5.282 2.161; H 1.629 4.723 1.425; H 2.076 5.695 2.547; O 2.505 -2.970 1.464; H 1.950 -2.174 1.620; H 3.001 -3.099 2.285; O 3.963 -2.823 -0.848; H 3.319 -3.008 -1.574; H 3.446 -2.925 -0.007; O 2.579 0.884 3.185; H 1.964 1.646 3.313; H 2.764 0.548 4.075; O 1.242 -0.452 -3.672; H 0.794 -0.551 -4.526; H 1.527 -1.365 -3.421"}], "run_times": ["a search by a learned potential (OrbMol-v2, with a cheap continuum), with single points by B3LYP-D4 in C-PCM water in PySCF (26 atoms): 634 s on 16 vCPUs (AMD EPYC).", "relaxation of the likeliest forms by B3LYP-D4 in C-PCM water, in PySCF, 3 runs (20 to 23 atoms): 118 to 863 s each on 8 vCPUs (AMD EPYC).", "a search by a learned potential (OrbMol-v2, with a cheap continuum), with single points and forces by B3LYP-D4 in C-PCM water in PySCF, 3 runs (26 to 34 atoms): 576 to 1,245 s each on 16 vCPUs (AMD EPYC, Intel Xeon).", "a search by a learned potential (OrbMol-v2, with a cheap continuum), with single points by B3LYP-D4 in C-PCM water in PySCF, 2 runs (3 to 11 atoms): 18 to 197 s each on 8 vCPUs (AMD EPYC).", "relaxation of the likeliest forms by B3LYP-D4 in C-PCM water, in PySCF, 3 runs (3 to 11 atoms): 17 to 144 s each on 4 vCPUs (AMD EPYC).", "vibrations by B3LYP-D4 in C-PCM water, in PySCF, 3 runs (3 to 11 atoms): 5 to 209 s each on 4 vCPUs (AMD EPYC).", "def2-TZVPD single points in PySCF, in four functionals in SMD water, and in ωB97M-V also in C-PCM and a vacuum, 14 runs (3 to 23 atoms): 11 to 1,583 s each on 4 vCPUs (AMD EPYC, Intel Xeon).", "vibrations by B3LYP-D4 in C-PCM water, in PySCF, 6 runs (20 to 28 atoms): 408 to 2,120 s each on 16 vCPUs (AMD EPYC, Intel Xeon).", "a search for forms with more bound waters by a learned potential (OrbMol-v2, with a cheap continuum), with single points by B3LYP-D4 in C-PCM water in PySCF, 2 runs (23 to 31 atoms): 84 to 147 s each on 8 vCPUs (AMD EPYC).", "a search of outer waters by a learned potential (OrbMol-v2, with a cheap continuum), 10 runs (47 to 64 atoms): 768 to 2,005 s each on 32 vCPUs (AMD EPYC).", "relaxation with outer waters by B3LYP-D4 in C-PCM water, in PySCF, 10 runs (47 to 56 atoms): 398 to 1,674 s each on 16 vCPUs (AMD EPYC, Intel Xeon).", "a search of outer waters by a learned potential (OrbMol-v2, with a cheap continuum), with a closed-shell stand-in for the centre, 4 runs (56 to 64 atoms): 1,121 to 2,450 s each on 32 vCPUs (AMD EPYC, Intel Xeon).", "def2-TZVPD single points in PySCF, in three functionals in SMD water, 2 runs (56 atoms): 907 to 1,051 s each on 32 vCPUs (AMD EPYC, Intel Xeon).", "vibrations with outer waters by B3LYP-D4 in C-PCM water, in PySCF, 10 runs (47 to 64 atoms): 1,729 to 8,314 s each on 32 vCPUs (AMD EPYC, Intel Xeon).", "a search by a learned potential (OrbMol-v2, with a cheap continuum), with single points and forces by B3LYP-D4 in C-PCM water in PySCF (11 atoms): 156 s on 8 vCPUs (AMD EPYC).", "def2-TZVPD single points in PySCF, in three functionals in SMD water, 6 runs (47 atoms): 655 to 1,094 s each on 16 vCPUs (AMD EPYC, Intel Xeon).", "relaxation of the likeliest forms by B3LYP-D4 in C-PCM water, in PySCF (31 atoms): 1,006 s on 16 vCPUs (AMD EPYC).", "def2-TZVPD single points in PySCF, in four functionals in SMD water, and in ωB97M-V also in C-PCM and a vacuum, 4 runs (25 to 28 atoms): 1,211 to 1,493 s each on 8 vCPUs (AMD EPYC).", "relaxation with outer waters by B3LYP-D4 in C-PCM water, in PySCF, 4 runs (64 atoms): 1,135 to 2,208 s each on 32 vCPUs (AMD EPYC, Intel Xeon).", "def2-TZVPD single points in PySCF, in three functionals in SMD water, 2 runs (64 atoms): 1,251 to 1,474 s each on 60 vCPUs (Intel Xeon)."]}